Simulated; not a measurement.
{"formula": "Sr2Sn", "space_group": "Pnma", "property": "point defect", "of": {"defect": "Y on Sr's site", "site": ["Sr", "4c", 0.1544, 0.25, 0.5745]}, "method": {"name": "r²SCAN supercell at one k-point, searched from several starting structures in PBEsol, corrected for its size, and set against HSE06's band edges", "program": "VASP 6.6.1, with our DFT code for the band edges and the permittivity, and pydefect 0.10.1 for the correction"}, "notes": ["Only the nearest neighbours are listed, so longer bonds may be left out."], "caution": "Some of these results are doubtful; see the notes after them.", "values": {"host_band_gap_eV": 0.59, "stable_charges": [1, 0], "transition_levels": [{"charges": "+1/0", "above_valence_band_eV": 0.58, "below_conduction_band_eV": 0.01, "kind": "shallow donor"}], "formation_energy_with_fermi_level_at_valence_band_top_eV": {"+1": -0.26, "0": 0.32}, "formation_energy_with_fermi_level_in_mid_gap_eV": 0.03, "growth_for_these_energies": {"favours_the_defect": "most", "chemical_potentials_from_elements_at_0_K_eV": {"Y": -0.03, "Sr": 0.0}, "in_equilibrium_with": ["elemental Sr", "solid Y₅Sn₃ from the Materials Project"]}}, "structure": {"cell": {"a": 8.462, "b": 5.377, "c": 10.102}, "sites": [["Sr", "4c", 0.0205, 0.25, 0.1793], ["Sr", "4c", 0.1544, 0.25, 0.5745], ["Sn", "4c", 0.2518, 0.25, 0.8941]], "relaxed_in": "r²SCAN", "starting_structure": "a measured one from the Crystallography Open Database"}, "ground_state": {"method": "r²SCAN", "program": "our DFT code", "energy_above_hull_meV_per_atom": 0, "magnetic_order": "none"}, "notes_on_the_results": {"notes": ["Charges from +1 to −1 were calculated, in a supercell of 48 atoms whose images lie 13.2 Å apart. There, at one mean-value k-point, away from Γ, VASP relaxed eleven defect structures with PBEsol, and then, with r²SCAN, the best at each charge that the defect held. A relaxation stops, often at its first step in the second functional, once it is predicted to gain under 4 meV more in the first or 8 meV in the second, and that gain is counted. One that runs out of steps may have up to 50 meV left. The size correction (after Kumagai and Oba) uses a static permittivity of 21 to 25 by axis, from our DFT code's perturbation theory with r²SCAN. That functional gives this crystal a direct gap of only 0.52 eV, so the permittivity is a rough one, from a coarse k-mesh that avoids the points of high symmetry. Of two sites it is on the one that is lowest at a charge of +1, by 0.60 eV in PBEsol. Its other charges were started only there, and on another site its levels may differ.", "Aligned by the mean electrostatic potential, HSE06's valence-band top lies 0.10 eV below r²SCAN's, and its conduction-band bottom 0.03 eV below r²SCAN's, whose gap is 0.52 eV with the supercell's settings. These values leave out spin–orbit coupling, which narrows the ground state's gap by 0.02 eV. Unless it is said below, a deep level stays put while those edges move, so its depth changes by that edge's shift.", "The level (+1/0) is shallow: no deeper state of its electron was found by a search that began in PBEsol, and a hydrogen-like model with a calculated band mass of 0.26 free-electron masses binds it by under 0.01 eV.", "At a charge of +1, it has 4 Sn at 3.15 Å and 7 Sr at 3.89 to 4.05 Å, where Sr had 4 Sn at 3.33 to 3.42 Å and 7 Sr at 3.95 to 4.04 Å.", "At a charge of −1 the extra electrons spread widely from each of the search's usual starting structures that settled in PBEsol, whose conduction band lies too low. So four distorted starting structures were relaxed again at a k-point where that band lies 0.22 eV higher. None gave a settled structure with those electrons localised in the gap. A DX centre isn't ruled out.", "With the Fermi level less than 0.26 eV above the valence-band top its energy is below zero, so it would form until it had pushed the Fermi level back.", "The remaining notes are on the crystal's structure and ground state.", "Learned potentials relaxed some other structures of this formula and put them higher, and DFT didn't calculate them, so one may still be lower.", "At its size, the gap in r²SCAN is typically 20 to 40% too narrow, by our tests, and can be under half the real one."], "on_the_method": {"known_error": "Twenty donors' levels were 0.15 eV from measured ones on average, but the seven deeper than 0.1 eV were 0.4 off and the worst 1.4; formation energies were 0.5 eV off for Schottky and Frenkel pairs, nearly all in halides, and a like calculation of neutral oxygen vacancies was 0.8 eV off."}}, "run_times": {"this_property": ["Our DFT code, r²SCAN single point, 2 runs (12 atoms): 14 s (24 k-points) and 25 s (90 k-points) on 4 vCPUs (Intel Xeon).", "Our DFT code, HSE06 single point with band energies (12 atoms, 32 k-points, bands at 2 k-points): 91 s on 32 vCPUs (AMD EPYC).", "Our DFT code, r²SCAN single point with band energies (12 atoms, 54 k-points, bands at 4 k-points): 20 s on 4 vCPUs (Intel Xeon).", "Our DFT code, r²SCAN DFPT permittivity and Born charges with their ground state (12 atoms, 24 k-points): 2.7 min on 16 vCPUs (AMD EPYC).", "Our DFT code, r²SCAN DFPT Γ-point phonons with their ground state (12 atoms, 24 k-points): 6.1 min on 16 vCPUs (AMD EPYC).", "pydefect, finite-size charge corrections, 10 runs: 2 to 3 s each on 4 vCPUs, summing to 23 s.", "Its runs, timed or not, include those on the perfect crystal, and any on an element, but not those behind its hull of competing phases."]}}